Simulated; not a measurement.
{"step": "Si(CH3)3(N(C(CH3)(NCH3))(CH3))* → Si(CH3)2(N(C(CH3)(NCH3))(CH3))* + CH3*", "face": "Ru(0001)", "about": "Part of a network of reactions for the thermal atomic layer deposition of Ru on itself. The slab was cut from the crystal at rev-vdW-DF2's lattice (a = 2.711, c = 4.276 Å), and is 6.4 Å thick, with its lowest 50% of atoms held. In rev-vdW-DF2's tests of this slab with Cl, CO and an adatom, a finer k-mesh than the energies' moved an energy of adsorption by up to 0.01 eV (0.5%), a wider cell (where the site was the same) by 0.01 eV (0.6%), and more held layers by 0.07 eV (3.3%), where the percentages are of those energies' mean size.", "method": "Plane-wave PAW DFT in our DFT code. rev-vdW-DF2 made the structures and vibrations, from starts that learned potentials proposed, and r²SCAN+rVV10, optB88-vdW and RPBE are single points on those structures. optB88-vdW is close kin to rev-vdW-DF2, so their agreement shows little, and RPBE has no dispersion, so it binds large fragments too weakly. A star marks what is adsorbed. Each fragment is alone in its cell on a clean face, where a film that grows is crowded and rough. Energies are electronic, with no zero-point energy unless they say so. The slab is Ru100, with its lowest 50 atoms held, in a cell of 1.59 nm² by 25 Å, with a dipole correction. Its k-mesh is 2×2 shifted for structures and 3×3 shifted for energies, which are extrapolated from a Gaussian smearing of 0.2 eV. Each energy had a search for lower electronic states. rev-vdW-DF2's also tested for a magnet, and the other methods have spin only where it found one. Wavenumbers are with the slab held still, so by the reduced mass the stretch of a bond to one of its atoms is too low, by up to about half where that atom is much the lighter. Reactants and products are each at their lowest found, and apart, from runs that aren't among those timed here. For a metal complex that any cycle doses, a whole silane, H2, O2, O3 and N2O, that is only among the forms in which it lands from the gas. Free molecules and solids were relaxed in rev-vdW-DF2 too, in cells and meshes of their own, and each method has one cutoff for them and the slab. Atoms count as bonded within 1.22 times the sum of their covalent radii plus 0.1 Å, and hollows of different stacking aren't told apart.", "search": "The learned potential PET-MAD began 18 scans and 40 guesses with the bonds half made, and refined the lowest, which it also tried at 24 other places. Another learned potential climbed from 32 copies of the lowest tops. DFT tried 4 of the lowest paths, and a lower one may exist. Moves between sites and conformers are taken to be faster than the step. One calculator jumped between all these structures, which is the likely cause of any warning on its trajectory's energy.", "known_errors": ["Against 15 barriers of small molecules on Ru, Rh, Ir and NiAl, derived from measurements (three are those of functionals that match molecular beams, one of them RPBE), the mean absolute error was 0.41 eV (46% of the mean size) in rev-vdW-DF2, 0.50 (55%) in r²SCAN+rVV10, 0.35 (39%) in optB88-vdW and 0.16 (18%) in RPBE. On average rev-vdW-DF2 put the 7 from the gas 0.56 eV (77%) too low, the 5 splittings on the surface 0.29 eV (31%) too low and the 3 recombinations 0.28 eV (22%) too high. In rev-vdW-DF2, 29 differences between them of over 0.2 eV (0.87 on average) were 58% off, and 86% had the right sign. So rev-vdW-DF2 missed our pass mark (0.2 eV and 25%, with differences under 50% off and 85% right in sign). RPBE met it. Trends between faces are barely tested. No measured case had a halogen, a precursor or a large ligand, or was on Mo or a silicide.", "A random 162 steps were searched again on PET-MAD alone, about three times as hard and from another seed. In rev-vdW-DF2 its top was over 0.1 eV lower (about 14% of a typical barrier) in 24, and that much higher in 11. Only 10 of the lower ones were converged saddles that lead to the products, and those were at most 0.5 eV lower.", "As a test of the program alone, VASP made r²SCAN+rVV10 single points on the same structures for 1099 steps of smaller fragments without spin. Its barriers differed from our DFT code's by a mean 0.004 eV (0.6% of their mean size), and by at most 0.03."], "outcome": "The top is a saddle that was converged on DFT's forces, with a negative curvature along its mode. DFT relaxations from its two sides gave the structures before and after it. Those could stop at 0.05 eV/Å, so either may be a shelf and no true minimum.", "top_above_the_reactants_eV": {"rev-vdW-DF2": 0.54, "r²SCAN+rVV10": 0.48, "optB88-vdW": 0.68, "RPBE": 0.82, "range": "0.34 eV, 54% of their mean size (0.20 eV without RPBE)"}, "top_above_the_free_molecule_eV": {"rev-vdW-DF2": -1.52, "r²SCAN+rVV10": -1.97, "optB88-vdW": -1.37, "RPBE": 1.43, "range": "3.40 eV, 216% of their mean size (0.60 eV without RPBE)", "signs": "differ, but only by RPBE's"}, "reaction_energy_eV": {"rev-vdW-DF2": -1.25, "r²SCAN+rVV10": -1.38, "optB88-vdW": -1.04, "RPBE": -1.01, "range": "0.37 eV, 32% of their mean size (0.34 eV without RPBE)", "signs": "agree"}, "rates": {"about": "By transition-state theory, at kT/h over the highest in free energy of the top and the two sides, with no tunnelling, diffusion or count of equivalent paths. Where two fragments meet, a constant is per site, and is to be multiplied by both coverages. The adsorbate's atoms vibrate harmonically on a rigid slab, with imaginary modes and those under 50 cm⁻¹ raised to that, which understates the entropy of what is loosely bound.", "°C": [200, 300, 400], "forward": {"rev-vdW-DF2_zero_point_change_to_the_top_eV": -0.03, "rev-vdW-DF2_prefactor_over_the_top_at_300_°C_per_s": "1.2e+12", "log10_rate_constant_per_s": {"rev-vdW-DF2": [6.6, 7.6, 8.2], "r²SCAN+rVV10": [7.2, 8.1, 8.7], "optB88-vdW": [5.1, 6.4, 7.2], "RPBE": [3.7, 5.2, 6.2], "range": [3.5, 2.9, 2.5], "range_without_RPBE": [2.1, 1.7, 1.5]}}, "backward": {"rev-vdW-DF2_zero_point_change_to_the_top_eV": 0.02, "rev-vdW-DF2_prefactor_over_the_top_at_300_°C_per_s": "3.5e+12", "log10_rate_constant_per_s": {"rev-vdW-DF2": [-6.7, -3.4, -1.0], "r²SCAN+rVV10": [-7.5, -4.0, -1.5], "optB88-vdW": [-5.9, -2.7, -0.5], "RPBE": [-7.1, -3.7, -1.3], "range": [1.6, 1.3, 1.0], "range_without_RPBE": [1.6, 1.3, 1.0]}}, "from_the_gas": {"about": "Of an ideal gas that is trapped at every collision, and then either leaves or takes this step, on 15 sites a nm².", "collisions_per_site_and_s_at_10_Pa": [6400.0, 5800.0, 5400.0], "log10_chance_per_collision": {"rev-vdW-DF2": [0.0, 0.0, 0.0], "r²SCAN+rVV10": [0.0, 0.0, 0.0], "optB88-vdW": [0.0, 0.0, -0.1], "RPBE": [-24.6, -22.0, -20.1], "range": [24.6, 22.0, 20.1], "range_without_RPBE": [0.0, 0.0, 0.1]}}}, "in_rev-vdW-DF2": {"apart": {"Si(CH3)3(N(C(CH3)(NCH3))(CH3))*": "N to 2 Ru; C to 1 Ru; N to 1 Ru", "CH3*": "C to 3 Ru", "Si(CH3)2(N(C(CH3)(NCH3))(CH3))*": "N to 2 Ru; C to 1 Ru; N to 1 Ru; Si to 2 Ru"}, "along_the_path": {"before": {"eV_against_the_top_on_the_structures_mesh": -0.52, "parting_Si16–C21_Å": 1.86, "bonded": "N to 2 Ru; C to 1 Ru; N to 1 Ru"}, "top": {"eV_against_the_top_on_the_structures_mesh": 0.0, "parting_Si16–C21_Å": 1.99, "bonded": "N to 2 Ru; C to 1 Ru (×2); N to 1 Ru; Si to 1 Ru"}, "after": {"eV_against_the_top_on_the_structures_mesh": -1.15, "parting_Si16–C21_Å": 2.8, "bonded": "N to 2 Ru; C to 1 Ru; N to 1 Ru; Si to 2 Ru; C to 2 Ru; H to 1 Ru"}}, "at_the_top": {"bonds_to_the_slab_Å": {"N5–Ru(s)": [2.13, 2.19], "C6–Ru(s)": [2.19], "N11–Ru(s)": [2.15], "Si16–Ru(s)": [2.76], "C21–Ru(s)": [2.39]}, "own_bonds_Å": {"C1–N5": 1.48, "N5–C6": 1.4, "C6–C7": 1.52, "C6–N11": 1.46, "N11–C12": 1.48, "N11–Si16": 1.9, "Si16–C17": 1.89, "Si16–C21": 1.99, "Si16–C25": 1.91}, "bader_charge_e": -0.3, "bader_charges_e": {"C1": 0.28, "N5": -1.02, "C6": 0.57, "C7": 0.02, "N11": -1.26, "C12": 0.29, "Si16": 2.56, "C17": -0.71, "C21": -0.68, "C25": -0.66}, "work_function_eV": {"clean": 5.29, "with_it": 4.08}, "d_band_centre_of_the_bonded_atoms_when_clean_eV": -1.46, "largest_move_of_a_slab_atom_Å": 0.16, "wavenumbers_cm-1": "184i 60 84 106 110 141 167 172 199 206 214 226 232 242 258 265 281 289 314 329 339 350 379 440 454 477 489 560 563 599 622 658 685 725 742 781 796 810 884 990 999 1045 1056 1067 1084 1111 1141 1169 1234 1256 1260 1269 1351 1355 1373 1375 1385 1392 1396 1404 1415 1418 1422 1431 1436 1454 2494 2710 2852 2858 2904 2925 2930 2946 2955 2963 2991 3010 3010 3016 3020 3021 3034 3050", "structure_Å": "C1 0.00 0.00 2.63; H2 0.51 -0.90 2.19; H3 0.44 0.14 3.63; H4 -1.07 -0.23 2.72; N5 0.15 1.20 1.79; C6 1.08 2.19 2.16; C7 2.10 1.85 3.22; H8 2.98 2.51 3.15; H9 2.47 0.83 3.07; H10 1.69 1.94 4.24; N11 0.55 3.55 2.13; C12 1.47 4.53 2.76; H13 2.49 4.39 2.38; H14 1.47 4.42 3.86; H15 1.16 5.55 2.50; Si16 -1.26 3.83 2.64; C17 -1.28 5.65 3.17; H18 -0.86 6.37 2.44; H19 -2.32 5.97 3.35; H20 -0.71 5.79 4.11; C21 -3.19 3.42 2.38; H22 -3.45 4.02 3.27; H23 -3.95 3.86 1.66; H24 -3.41 2.36 2.57; C25 -1.21 2.81 4.24; H26 -1.98 3.20 4.93; H27 -1.43 1.75 4.09; H28 -0.24 2.90 4.75; Ru(s) -1.07 1.40 0.05; Ru(s) 1.60 1.45 0.16; Ru(s) 0.31 3.81 0.01; Ru(s) -2.44 3.77 0.14"}}, "notes": ["Si(CH3)3(N(C(CH3)(NCH3))(CH3))* is taken as it lands from the gas, with no full bond from its Si to the slab. A form with one may be much lower, and may be the one in which it lands on another face.", "Whatever has over nine atoms other than H is in a wider cell than the rest. Each energy is taken against its own cell's clean slab.", "In RPBE the reactant lies above the free molecule at this structure, so that method's rates here mean little."], "run_times": ["a search for a fragment's poses with the learned potential PET-MAD (128 atoms): 1,785 s on 16 vCPUs (AMD EPYC).", "a search for a step's saddles with the learned potential PET-MAD (128 atoms): 2,501 s on 16 vCPUs (AMD EPYC).", "rev-vdW-DF2 search for a saddle and its ends in our DFT code, with the learned potential PET-MAD choosing the steps, 2 runs (128 atoms): 1,538 to 5,114 s each on 16 vCPUs (Intel Xeon).", "rev-vdW-DF2 relaxation of a slab in our DFT code (100 atoms): 82 s on 16 vCPUs (AMD EPYC).", "rev-vdW-DF2 single point on a slab in our DFT code, with a search for lower electronic states, 3 runs (100 to 128 atoms): 47 to 969 s each on 16 vCPUs (AMD EPYC).", "r²SCAN+rVV10 single point on a slab in our DFT code, with a search for lower electronic states, 2 runs (100 to 128 atoms): 266 to 378 s each on 16 vCPUs (AMD EPYC).", "optB88-vdW single point on a slab in our DFT code, with a search for lower electronic states, 2 runs (100 to 128 atoms): 78 to 130 s each on 16 vCPUs (AMD EPYC).", "RPBE single point on a slab in our DFT code, with a search for lower electronic states, 2 runs (100 to 128 atoms): 54 to 108 s each on 16 vCPUs (AMD EPYC).", "searches for saddles and their ends with a learned potential, and not DFT (128 atoms): 31 s on one shared H100.", "rev-vdW-DF2 force constants of an adsorbate by finite differences in our DFT code, 5 runs (128 atoms): 1,204 to 3,660 s each on 16 vCPUs (AMD EPYC, Intel Xeon)."]}